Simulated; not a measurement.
{"formula": "V3S4", "space_group": "C2/m", "property": "phonon spectrum", "method": {"name": "harmonic phonons by finite displacements in r²SCAN", "program": "The DFT code for the forces and phonopy 4.13 for the interpolation, with our own scripts for the force constants and sums", "known_error": "In our tests on crystals that r²SCAN makes magnetic metals, the highest optical frequency at Γ, without any longitudinal shift, was typically 4% from the measured one and at worst 19% (12 crystals), but it gave a stable ferromagnet (hcp Co) a large imaginary mode in two programs."}, "notes": ["The force constants are from frozen waves at 8 distinct wavevectors, on a superlattice that is at least 6 Å across.", "Its magnetic state has less symmetry than its space group, as has any distortion that comes with it, which can split modes, and where it makes two kinds of one named point, the softer is listed.", "The electrons are smeared by 0.15 eV, which weakens any anomaly that comes from the Fermi surface.", "On a superlattice under 10 Å across the displacements may be off by 5% or more, since it has few of the long waves on which they rest.", "The sums over the modes are given whether or not the crystal survives to each temperature, and leave out anharmonicity, thermal expansion, the electrons' part and the spins' part.", "The k-points can move a metal's low modes far: in our tests a denser mesh raised one by half in one metal, and made a large imaginary one real in another.", "An instability that the Fermi surface causes between the calculated wavevectors could be missed, as could a weak one to a uniform strain.", "The Debye temperature is that of a Debye spectrum with the same mean frequency, and can lie far from the usual one, which rests on the sound waves.", "The dispersion's lines are in the reciprocal axes of the conventional cell, and run from Γ up to the wave that doubles the primitive cell. A point with * is interpolated, which is least sure for the lowest branches, and can make a real mode imaginary. On a superlattice under 10 Å across, a low mode with * can be off by half or more, as one was in our test of HfVGe. The moments make some equivalent directions unlike. Each line is only one of those, and its indices don't say which.", "Wavevectors q are in the reciprocal axes of the conventional cell.", "The remaining notes are on the crystal's structure and ground state.", "r²SCAN can give a metal moments that are too large, or that the real one lacks, and can choose the wrong order.", "r²SCAN's large moments on V made several metals' volumes over 5% too large in our tests."], "caution": "Some of these results are doubtful; see the notes after them.", "structure": {"cell": {"a": 12.697, "b": 3.401, "c": 6.013, "beta": 116.42}, "sites": [["V", "2a", 0, 0, 0], ["V", "4i", 0.2596, 0, 0.2921], ["S", "4i", 0.1165, 0, 0.4458], ["S", "4i", 0.3645, 0, 0.0232]], "relaxed_in": "r²SCAN", "starting_structure": "a measured one from the Crystallography Open Database"}, "values": {"has_imaginary_modes": false, "highest_frequency_cm-1": 398, "optical_frequencies_at_gamma_cm-1": [159, 181, 194, 194, 209, 211, 269, 271, 275, 286, 314, 323, 327, 333, 344, 354, 368, 386], "frequencies_at_zone_boundary_cm-1": {"q = (1, 0, 1/2)": [75, 82, 134, 146, 165, 176, 176, 194, 222, 267, 273, 287, 303, 307, 319, 321, 335, 342, 356, 365, 382], "q = (1, 0, 0)": [95, 107, 137, 144, 152, 165, 203, 206, 224, 265, 272, 287, 300, 313, 318, 327, 336, 342, 352, 380, 398], "q = (0, 0, 1/2)": [97, 117, 118, 134, 159, 172, 183, 194, 249, 274, 276, 282, 290, 308, 314, 324, 336, 348, 356, 373, 386], "q = (1/2, 1/2, 1/2)": [123, 142, 157, 170, 175, 184, 202, 208, 214, 256, 260, 284, 293, 305, 327, 331, 338, 339, 353, 359, 367], "q = (1/2, 1/2, 0)": [123, 132, 162, 172, 177, 190, 192, 210, 218, 258, 260, 292, 294, 306, 324, 328, 335, 338, 349, 355, 360]}, "dispersion_cm-1": {"(ζ, 0, 0)": {"ζ = 0": [0, 0, 0, 159, 181, 194, 194, 209, 211, 269, 271, 275, 286, 313, 323, 327, 333, 344, 354, 368, 386], "ζ = 1/4*": [31, 32, 53, 159, 178, 189, 199, 206, 211, 269, 273, 277, 290, 311, 323, 327, 334, 343, 354, 370, 388], "ζ = 1/2*": [60, 63, 100, 157, 170, 174, 204, 207, 213, 268, 274, 284, 295, 310, 321, 327, 334, 342, 354, 373, 392], "ζ = 3/4*": [84, 91, 135, 150, 153, 166, 204, 208, 220, 266, 274, 287, 298, 312, 319, 327, 335, 341, 353, 378, 396], "ζ = 1": [95, 107, 137, 144, 152, 165, 203, 206, 224, 265, 272, 287, 300, 313, 318, 327, 336, 342, 352, 380, 398]}, "(0, ζ, 0)": {"ζ = 0": [0, 0, 0, 159, 181, 194, 194, 209, 211, 269, 271, 275, 286, 313, 323, 327, 333, 344, 354, 368, 386], "ζ = 1/4*": [85, 105, 120, 162, 173, 191, 209, 214, 218, 251, 260, 280, 288, 305, 324, 326, 336, 346, 351, 363, 373], "ζ = 1/2*": [129, 138, 156, 165, 174, 196, 204, 213, 217, 258, 264, 284, 301, 309, 324, 328, 332, 339, 346, 356, 361], "ζ = 3/4*": [108, 128, 129, 156, 176, 196, 201, 210, 224, 262, 270, 295, 297, 312, 322, 324, 331, 336, 350, 368, 381], "ζ = 1": [95, 107, 137, 144, 152, 165, 203, 206, 224, 265, 272, 287, 300, 313, 318, 327, 336, 342, 352, 380, 398]}, "(0, 0, ζ)": {"ζ = 0": [0, 0, 0, 159, 181, 194, 194, 209, 211, 269, 271, 275, 286, 313, 323, 327, 333, 344, 354, 368, 386], "ζ = 1/8*": [29, 34, 54, 159, 178, 180, 193, 209, 222, 269, 275, 276, 287, 312, 321, 328, 333, 345, 353, 369, 386], "ζ = 1/4*": [58, 66, 104, 152, 162, 174, 185, 208, 236, 269, 277, 282, 288, 310, 317, 326, 334, 348, 352, 370, 386], "ζ = 3/8*": [84, 93, 136, 138, 153, 168, 183, 202, 246, 271, 277, 284, 288, 308, 315, 325, 335, 348, 354, 372, 386], "ζ = 1/2": [97, 117, 118, 134, 159, 172, 183, 194, 249, 274, 276, 282, 290, 308, 314, 324, 336, 348, 356, 373, 386]}}, "density_of_states": {"bin_width_cm-1": 20, "percent_of_modes": [0, 0, 0, 1, 2, 3, 5, 7, 8, 5, 8, 3, 4, 6, 8, 8, 14, 9, 6, 2]}, "mean_frequency_cm-1": 254, "mean_frequency_by_element_cm-1": {"V": 216, "S": 282}, "debye_temperature_of_the_mean_frequency_K": 487, "widest_gap_cm-1": 0, "zero_point_energy_meV_per_atom": 47.2, "vibrational_free_energy_meV_per_atom": {"50 K": 47, "100 K": 46, "200 K": 35, "298 K": 15, "600 K": -85, "1000 K": -277}, "vibrational_entropy_J_per_K_mol_atoms": {"50 K": 0.9, "100 K": 5.0, "200 K": 15.2, "298 K": 23.3, "600 K": 39.5, "1000 K": 52.0}, "isochoric_heat_capacity_J_per_K_mol_atoms": {"50 K": 2.7, "100 K": 10.0, "200 K": 18.8, "298 K": 21.8, "600 K": 24.1, "1000 K": 24.6}, "isochoric_specific_heat_at_298_K_J_per_g_K": 0.544, "mean_on_site_force_constant_N_per_m": {"V": 160, "S": 161}, "rms_displacement_along_one_axis_at_298_K_Å": {"V": 0.074, "S": 0.073}, "rms_displacement_along_one_axis_at_0_K_Å": {"V": 0.043, "S": 0.046}, "rms_displacement_by_axis_at_298_K_Å": {"V": {"a": 0.071, "b": 0.08, "c": 0.073}, "S": {"a": 0.073, "b": 0.073, "c": 0.072}}}, "ground_state": {"method": "r²SCAN", "program": "dft", "energy_above_hull_meV_per_atom": 0, "magnetic_order": "antiferromagnetic"}, "notes_on_the_results": {"notes": ["The zone's boundary is listed only where a wave doubles the cell. The softest mode there has 59% of its kinetic energy on V and 41% on S.", "The spectrum has no gap wider than 6 cm⁻¹.", "It's calculated as a metal, without LO–TO splitting, so if the real crystal has a gap, the top of each band of modes may be too low.", "The forces are those of its calculated antiferromagnetic order at 0 K.", "The remaining notes are on the crystal's structure and ground state.", "Its volume ends 6% larger than in the measured structure from which it began, which is beyond the usual error.", "In its magnetic order, a distortion strains the crystal by up to 1.0% and shifts atoms by up to 0.02 Å, which is averaged out in the structure that is given.", "The ground state's bands, in r²SCAN, touch or overlap only slightly, and that functional can close a real gap."]}, "run_times": {"this_property": ["r²SCAN single point, 109 runs (spin-polarised): from 92 s (14 atoms, 448 k-points) to 8.8 min (28 atoms, 224 k-points) on 16 vCPUs, summing to 6.5 h.", "phonopy, phonon spectrum and thermal properties from given force constants (7 atoms): 2 s on 4 vCPUs (Intel Xeon).", "phonopy, phonon density of states from given force constants (7 atoms): 1 s on 4 vCPUs (Intel Xeon).", "phonopy, phonon dispersion from given force constants (7 atoms): 1 s on 4 vCPUs (Intel Xeon).", "Together these used 105 vCPU-hours."]}}